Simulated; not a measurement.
{"formula": "Cu2RhBr6", "space_group": "C2/m", "property": "magnetic ordering temperature, exchange couplings and magnons", "method": {"name": "r²SCAN linear response, with a classical Monte Carlo", "program": "The DFT code and UppASD 6.0.2"}, "notes": ["These values belong to the calculated collinear order, which may well not be the real one, and another order would have others.", "The spins are turned slightly, with all the electrons free to relax, and the energy is mapped on E = −Σ J e·e over pairs of unit vectors, so a positive J favours parallel spins.", "The response leaves out the U with which the crystal was relaxed.", "The Curie–Weiss temperature is much rougher than an ordering temperature, and can have the wrong sign where couplings compete.", "A coupling's neighbours are the number of such pairs that an atom of its first site has, on average.", "An element's sites are numbered as they come in the structure.", "The remaining notes are on the crystal's structure and ground state.", "r²SCAN+U+rVV10 can choose the wrong magnetic order, or give one to a crystal that really has none."], "caution": "Some of these results are doubtful; see the notes after them.", "structure": {"cell": {"a": 14.04, "b": 3.621, "c": 8.636, "beta": 102.1}, "sites": [["Cu", "4i", 0.3277, 0, 0.6422], ["Rh", "2a", 0, 0, 0], ["Br", "4i", 0.1376, 0, 0.5363], ["Br", "4i", 0.173, 0, 0.1473], ["Br", "4i", 0.4601, 0, 0.1741]], "relaxed_in": "r²SCAN+U+rVV10 (U = 3 eV on Cu)", "starting_structure": "a calculated one from the Alexandria database"}, "values": {"curie_temperature_K": 43, "mean_field_temperature_K": 71, "curie_weiss_temperature_K": 71, "model_keeps_the_order": true, "magnon_bandwidth_meV": 135, "spin_wave_stiffness_meV_Å2": 198, "exchange_stiffness_pJ_per_m": 0.37, "mean_spins_with_what_they_induce_μB": {"Cu": 0.5}, "chief_couplings": [{"pair": "Cu–Cu", "distance_Å": 3.44, "neighbours": 2, "J_meV": 1.0}, {"pair": "Cu–Cu", "distance_Å": 3.62, "neighbours": 2, "J_meV": 1.69}, {"pair": "Cu–Cu", "distance_Å": 6.89, "neighbours": 2, "J_meV": 0.38}, {"pair": "Cu–Cu", "distance_Å": 7.25, "neighbours": 2, "J_meV": 6.26}, {"pair": "Cu–Cu", "distance_Å": 7.25, "neighbours": 4, "J_meV": 0.01}, {"pair": "Cu–Cu", "distance_Å": 8.84, "neighbours": 2, "J_meV": 0.43}, {"pair": "Cu–Cu", "distance_Å": 10.86, "neighbours": 2, "J_meV": -0.35}, {"pair": "Cu–Cu", "distance_Å": 14.48, "neighbours": 2, "J_meV": -0.44}]}, "ground_state": {"method": "r²SCAN+U+rVV10", "program": "dft", "energy_above_hull_meV_per_atom": 27, "magnetic_order": "ferromagnetic", "kind_of_order_is_decided_in_this_method": false}, "notes_on_the_results": {"notes": ["An oxide or a halide without a gap is often a false metal, whose couplings can be far from the real crystal's.", "In this calculation it is a metal. The moment on Br1 (0.11 μB) counts as induced, and not as a spin. Induced moments are by Hirshfeld's partitioning.", "All of one atom's couplings add up to: Cu +18.4 meV. The model fades them out between 12 and 24 Å, and each sum is of the faded ones, though the chief couplings are given whole.", "In the model this order is stable against every small turn, so no spiral, canting or other order lies lower.", "Moments this small change their size as they turn, which the model leaves out, so the temperatures may be wrong by a factor of two or more.", "The magnons are from linear spin-wave theory without anisotropy. Their stiffness is the geometric mean of three principal values that run from 29 to 900 meV Å². The higher magnons would be broadened by the electrons' spin flips. The model holds these small moments at a fixed size, so its magnons may be far off.", "The response is on a k-mesh of 480 points, with a smearing of 0.1 eV.", "A metal's distant couplings converge slowly. In our test on 142 metals of up to 16 atoms, by the force theorem, a k-mesh 1.5 times as fine, with the couplings faded out by 36 Å, changed the mean-field temperature by a median 1%. It changed those stiffnesses and magnon speeds that we would give as values by a median 3%, and one in ten by over 14%, and it reversed the order's stability against small turns in 9 of the metals.", "The remaining notes are on the crystal's structure and ground state.", "The magnetic order is undecided, since the lowest states are too close to rank with confidence.", "The crystal comes out as a metal with its U, which suits insulators: a U favours moments, and an order of charges or orbitals that would open a gap can be missed."]}, "run_times": {"this_property": ["r²SCAN single point (9 atoms, 80 k-points, spin-polarised, light settings): 30 s on 4 vCPUs (Intel Xeon).", "r²SCAN single point with exchange couplings (9 atoms, 480 k-points, spin-polarised): 2.0 min on 16 vCPUs (Intel Xeon).", "UppASD, classical Heisenberg Monte Carlo temperature scan with the model's ground state and spin waves (2 spins and 531 couplings per cell, supercells of some thousands of spins): 4.0 min on 2 vCPUs (AMD EPYC).", "Together these used 43 vCPU-minutes."]}}